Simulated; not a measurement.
{"formula": "Li3Ni2(CO3)4", "space_group": "P1", "property": "relaxed structure and formation energy", "method": {"name": "r²SCAN+U (U = 2.4 eV on Ni)", "program": "dft", "known_error": "On oxides and halides with a U in our tests, it missed measured formation enthalpies by 0.03 eV per atom and volumes by 1% on average. Its competing phases and elements may have used any of our builds. Put on one zero, their energies agreed within 0.13 meV per atom in nine of ten, but about one magnetic run in fifty ended in another state."}, "notes": ["A learned potential took the relaxation's first steps, and DFT finished it. No distortion of lower symmetry was looked for, except any that an order of spins or orbitals brings, so the crystal may be unstable against one.", "The hull is built from a list of measured and predicted phases of these elements, in the same method. Most of those were relaxed by a learned potential and then loosely by DFT, which in a few left the potential's cell as it was.", "The energies of the metals with a U, and of O₂, F₂ and Cl₂, each have a shift that is fitted to measured formation enthalpies.", "A label such as Li1 counts that element's sites, in the structure's order.", "The formation energy is relative to bcc Li, Ni's fitted energy, graphite and O₂'s fitted energy.", "Its gap is called direct or indirect in the zone of the magnetic cell, which is twice as large as the crystal's primitive cell and folds its bands.", "In our tests on oxides of divalent Mn or Ni, the gap in r²SCAN with a U was mostly too narrow, by up to 1.8 eV.", "r²SCAN+U can choose the wrong magnetic order, or give one to a crystal that really has none."], "caution": "Some of these results are doubtful; see the notes after them.", "structure": {"cell": {"a": 5.003, "b": 6.218, "c": 7.666, "alpha": 90.16, "beta": 89.56, "gamma": 69.3}, "sites": [["Li", "1a", 0, 0, 0], ["Li", "1a", 0.0094, 0.5019, 0.5953], ["Li", "1a", 0.7092, 0.2151, 0.4813], ["Ni", "1a", 0.3586, 0.3631, 0.0387], ["Ni", "1a", 0.3601, 0.855, 0.5453], ["C", "1a", 0.2101, 0.2222, 0.3033], ["C", "1a", 0.231, 0.7286, 0.2864], ["C", "1a", 0.5077, -0.0113, 0.7984], ["C", "1a", 0.5176, 0.4815, 0.7727], ["O", "1a", 0.0788, 0.2249, 0.1611], ["O", "1a", 0.089, 0.7406, 0.4315], ["O", "1a", 0.109, 0.188, 0.4533], ["O", "1a", 0.147, 0.6924, 0.1397], ["O", "1a", 0.269, 0.4619, 0.7826], ["O", "1a", 0.2707, 0.9482, 0.7874], ["O", "1a", 0.4444, 0.2634, 0.2957], ["O", "1a", 0.4624, 0.7716, 0.3107], ["O", "1a", 0.6025, 0.0373, 0.9372], ["O", "1a", 0.6121, 0.5232, 0.6219], ["O", "1a", 0.6386, 0.9687, 0.6483], ["O", "1a", 0.6639, 0.4545, 0.9094]], "relaxed_in": "r²SCAN+U (U = 2.4 eV on Ni)", "before_relaxation": {"source": "a calculated one from the Alexandria database", "space_group": "P1", "cell": {"a": 5.081, "b": 6.368, "c": 7.749, "alpha": 89.58, "beta": 89.03, "gamma": 69.54}, "sites": [["Li", "1a", 0, 0, 0], ["Li", "1a", 0.0014, 0.5141, 0.592], ["Li", "1a", 0.6999, 0.2197, 0.4844], ["Ni", "1a", 0.3499, 0.3718, 0.0393], ["Ni", "1a", 0.3525, 0.8656, 0.5462], ["C", "1a", 0.2015, 0.2299, 0.3025], ["C", "1a", 0.2214, 0.7336, 0.2856], ["C", "1a", 0.5034, 0.0033, 0.8005], ["C", "1a", 0.5066, 0.4943, 0.7737], ["O", "1a", 0.0736, 0.2355, 0.1594], ["O", "1a", 0.0793, 0.7421, 0.4294], ["O", "1a", 0.0992, 0.1941, 0.4512], ["O", "1a", 0.1371, 0.6957, 0.1387], ["O", "1a", 0.2608, 0.4721, 0.7841], ["O", "1a", 0.2701, 0.9607, 0.7956], ["O", "1a", 0.4344, 0.2715, 0.2949], ["O", "1a", 0.4487, 0.7791, 0.3032], ["O", "1a", 0.5986, 0.0553, 0.938], ["O", "1a", 0.6041, 0.5347, 0.6242], ["O", "1a", 0.6339, 0.9848, 0.6508], ["O", "1a", 0.6473, 0.4693, 0.9119]]}}, "values": {"formation_energy_eV_per_atom": -1.633, "energy_above_hull_meV_per_atom": 88, "band_gap_eV": 0.36, "gap_is_direct": true, "least_direct_gap_eV": 0.36, "density_g_per_cm3": 2.82, "volume_Å3_per_atom": 10.62, "magnetic_order": "antiferromagnetic", "kind_of_order_is_decided_in_this_method": true, "net_moment_μB_per_formula_unit": 0.0, "dimensions_of_bonding": 3, "is_polar": true, "nearest_neighbours_Å": {"C–O": 1.25, "Ni–O": 1.89, "Li–O": 1.9}, "neighbours": {"Li1": "5 O (4 at 1.98 to 2.09 and 1 at 2.82 Å) [1 more O at 3.14 Å]", "Li2 and Li3": "4 O at 1.90 to 2.13 Å [LiO₄, with angles of 91 to 125°]", "Ni1": "6 O at 2.06 to 2.10 Å", "Ni2": "6 O at 1.89 to 2.13 Å [NiO₆ octahedron, uneven bonds, angles 68 to 115°]", "C1, C2, C3 and C4": "3 O at 1.25 to 1.31 Å", "O1, O2, O4, O5, O6, O7, O9 and O11": "1 C at 1.25 to 1.30 Å, 1 Li at 1.90 to 2.12 Å and 1 Ni at 1.94 to 2.10 Å", "O3 and O10": "1 C at 1.30 to 1.31 Å, 2 Li at 1.95 to 2.13 Å and 1 Ni at 2.09 to 2.13 Å", "O8": "1 C at 1.29 Å and 1 Ni at 1.89 Å (C–O–Ni 91°)", "O12": "1 C at 1.26 Å, 1 Ni at 2.06 Å (C–O–Ni 89°) and 1 Li at 2.82 Å"}, "shortest_distances_of_other_pairs_Å": {"Ni–C": 2.31, "Li–C": 2.73, "Li–Li": 2.85, "Li–Ni": 3.22}, "lowest_mixture_of_other_formulas": [{"formula": "NiCO3", "space_group": "R-3c", "share_of_atoms": 0.476, "formation_energy_eV_per_atom": -1.506, "structure_is_from": "the Materials Project"}, {"formula": "Li2CO3", "space_group": "C2/c", "share_of_atoms": 0.429, "formation_energy_eV_per_atom": -2.098, "structure_is_from": "the Materials Project"}, {"formula": "CO2", "space_group": "Pa-3", "share_of_atoms": 0.071, "formation_energy_eV_per_atom": -1.463, "structure_is_from": "the Materials Project"}, {"formula": "O2", "share_of_atoms": 0.024}], "energy_above_that_mixture_meV_per_atom": 88}, "notes_on_the_results": {"notes": ["Through its 5 O, Li1 shares an edge with 1 Ni, and corners with 3 Ni and 5 C. Through their 4 O, Li2 and Li3 each share an edge with 1 Li, and corners with 4 Ni and 4 C. Through its 6 O, Ni1 shares edges with 1 Li and 2 C, and corners with 4 Li and 2 C. Through its 6 O, Ni2 shares edges with 2 C, and corners with 7 Li and 2 C. Through their 3 O, C1 and C4 each share an edge with 1 Ni, and corners with 4 Li and 1 Ni. Through its 3 O, C2 shares an edge with 1 Ni, and corners with 2 Li and 1 Ni. Through its 3 O, C3 shares an edge with 1 Ni, and corners with 3 Li and 1 Ni.", "No other structure of this formula was found to lie lower.", "Occupations of the d shells' natural orbitals, out of 1 for each spin, with U = 2.4 eV on Ni: Ni1, majority 1.00 × 4, 0.99 and minority 1.00, 0.99 × 2, 0.17, 0.12; Ni2, majority 1.00 × 3, 0.99, 0.71 and minority 1.00 × 2, 0.99, 0.32, 0.19.", "The electrons with a U may settle in several states, and this is the lowest that a search found in this cell."]}, "run_times": {"relaxation_and_ground_state": ["The learned potential PET-OMat, first guess at the structure, which DFT may not use (21 atoms): 12 s on 4 vCPUs (AMD EPYC).", "r²SCAN+U single point, 30 runs (spin-polarised): from 11 s (42 atoms, 12 k-points, light settings) to 1.8 min (42 atoms, 96 k-points) on 16 vCPUs, summing to 16 min.", "r²SCAN+U single point (21 atoms, 60 k-points, light settings): 40 s on 4 vCPUs (Intel Xeon).", "r²SCAN+U search for the lowest filling of the orbitals, 2 runs (21 atoms, 12 k-points, spin-polarised, light settings): 93 s to 2.2 min each on 4 vCPUs (Intel Xeon).", "r²SCAN+U search for the lowest filling of the orbitals (42 atoms, 8 k-points, spin-polarised, light settings): 38 s on 16 vCPUs (Intel Xeon).", "r²SCAN+U relaxation (21 atoms, 192 k-points, spin-polarised, 10 steps): 71 s on 16 vCPUs (AMD EPYC).", "r²SCAN+U single point with band energies, 2 runs (42 atoms, 96 k-points, spin-polarised): 2.7 min (bands at 53 k-points) and 7.3 min (bands at 196 k-points) on 16 vCPUs (Intel Xeon).", "Together these used 7.7 vCPU-hours."]}}